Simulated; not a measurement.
{"formula": "Tl4Y3NpS8", "space_group": "R-3m", "property": "electric field gradients and quadrupole couplings", "method": {"name": "r²SCAN+rVV10", "program": "dft", "known_error": "In our tests on 74 crystals, none a known magnet or with a U, 83 quadrupole couplings lay typically 10% from the measured ones, but small ones can be far off, and in four salts with nearly degenerate d orbitals Fe's Mössbauer splittings were mostly 1.6 to 3 times too large."}, "notes": ["The gradients are for atoms at rest. Vzz is the tensor's principal value of largest size. A coupling is the size of eQVzz/h, for the isotope's tabulated quadrupole moment Q (Stone, IAEA, INDC(NDS)-0833, 2021). A site's number counts its element's sites in the structure's order.", "Spin–orbit coupling is left out, which can move the gradients at and beside Tl and Np. In our tests it moved some heavy elements' by next to nothing, and Bi's in Bi₂Se₃ by over half.", "We haven't compared a gradient at Tl1 and Tl2 with measurement, so the known error doesn't cover it.", "The gradients are those of the magnetic state, whose order, uneven filling of the orbitals or slight distortion can give a site a gradient or an asymmetry that the structure's symmetry forbids. Where it makes a site's atoms differ, the largest is given. An NQR line leaves out the hyperfine field of that order, which would split it.", "The remaining notes are on the crystal's structure and ground state.", "A partly filled 5f shell has several states in r²SCAN, and a calculation can end in one that is up to 0.1 eV per atom above the lowest, with another gap and another ranking of the magnetic orders.", "The ground state's moments on neptunium are the spins alone, without the orbital moments that spin–orbit coupling brings. The real moments on neptunium, and their order, may be quite different, or they may vanish.", "r²SCAN puts the filled 5f levels of neptunium too high and the empty ones too low, so the real gap may be much wider than r²SCAN's.", "With spin–orbit coupling a gap in r²SCAN+rVV10 is usually too narrow, so it needn't be nearer the real one than the gap without.", "r²SCAN+rVV10 can choose the wrong magnetic order, or give one to a crystal that really has none."], "caution": "The crystal's structure or ground state is in some doubt; see the notes after the results.", "structure": {"cell": {"a": 8.053, "c": 22.311}, "sites": [["Tl", "3a", 0, 0, 0], ["Tl", "9e", 0.5, 0, 0], ["Y", "9d", 0.5, 0, 0.5], ["Np", "3b", 0, 0, 0.5], ["S", "6c", 0, 0, 0.2332], ["S", "18h", 0.164, 0.836, 0.0996]], "relaxed_in": "r²SCAN+rVV10", "starting_structure": "a calculated one from the Alexandria database"}, "values": {"sites": {"Tl1": {"Vzz_1e21_V_per_m2": -8.0, "asymmetry": 0.0}, "Tl2": {"Vzz_1e21_V_per_m2": -6.6, "asymmetry": 0.06}, "Y": {"Vzz_1e21_V_per_m2": 1.93, "asymmetry": 0.15}, "Np": {"Vzz_1e21_V_per_m2": null}, "S1": {"Vzz_1e21_V_per_m2": 0.86, "asymmetry": 0.0, "Vzz_axis": "along c", "isotope": "33S", "quadrupole_coupling_size_MHz": 1.44, "highest_NQR_line_MHz": 0.722}, "S2": {"Vzz_1e21_V_per_m2": 1.48, "asymmetry": 0.76, "Vzz_axis": "at 54° to its shortest bond (to Y)", "isotope": "33S", "quadrupole_coupling_size_MHz": 2.49, "highest_NQR_line_MHz": 1.36}}}, "ground_state": {"method": "r²SCAN+rVV10", "program": "dft", "energy_above_hull_meV_per_atom": 4, "magnetic_order": "antiferromagnetic"}, "notes_on_the_results": {"notes": ["In 10²¹ V/m², Vzz comes out as +16.6 (asymmetry 0.01) at Np. That isn't given as a value, since the f shell may be partly filled, and this calculation can't be relied on for which of its orbitals are filled.", "By Löwdin's projections, S1's p orbital along the axis of Vzz holds 1.57 electrons, and the two across it 1.61 each on average; S2's p orbital along the axis of Vzz holds 1.55 electrons, and the two across it 1.59 each on average. These counts move charge from anions to cations, so they compare only between sites with like neighbours, and to about 0.03 electron. In our tests an imbalance of under 0.2 electron followed the gradient poorly.", "The remaining notes are on the crystal's structure and ground state.", "The ground state's band edges weren't searched for again with spin–orbit coupling, so its gap with that may be too wide."]}, "run_times": {"this_property": ["r²SCAN+rVV10 single point with electric field gradients (32 atoms, 64 k-points, spin-polarised): 2.7 min on 16 vCPUs (Intel Xeon).", "r²SCAN+rVV10 single point (32 atoms, 64 k-points, spin-polarised): 1.9 min on 16 vCPUs (Intel Xeon).", "Together these used 74 vCPU-minutes."]}}